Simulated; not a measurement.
{"step": "Rh(cyclo[CCHCHCHCH])* → Rh* + cyclo[CCHCHCHCH]*", "face": "RhAl(110)", "about": "Part of a network of reactions for the thermal atomic layer deposition of RhAl on itself. The slab was cut from the crystal at rev-vdW-DF2's lattice (a = 2.990 Å), and is 6.4 Å thick, with its lowest 50% of atoms held and Al and Rh outermost. In rev-vdW-DF2 it had the lowest surface energy of 8 endings of 5 low-index faces that aren't polar, each in its smallest cell, at chemical potentials midway between those of the film's equilibria with its two neighbouring solids. In rev-vdW-DF2's tests of this slab with Cl, CO and an adatom, a finer k-mesh than the energies' moved an energy of adsorption by up to 0.04 eV (2.3%), a wider cell (where the site was the same) by 0.009 eV (0.5%), and more held layers by 0.06 eV (3.7%), where the percentages are of those energies' mean size.", "method": "Plane-wave PAW DFT in our DFT code. rev-vdW-DF2 made the structures and vibrations, from starts that learned potentials proposed, and r²SCAN+rVV10, optB88-vdW and RPBE are single points on those structures. optB88-vdW is close kin to rev-vdW-DF2, so their agreement shows little, and RPBE has no dispersion, so it binds large fragments too weakly. A star marks what is adsorbed. Each fragment is alone in its cell on a clean face, where a film that grows is crowded and rough. Energies are electronic, with no zero-point energy unless they say so. The slab is Al32Rh32, with its lowest 32 atoms held, in a cell of 1.01 nm² by 25 Å, with a dipole correction. Its k-mesh is 2×2 shifted for structures and 3×3 for energies, which are extrapolated from a Gaussian smearing of 0.2 eV. Each energy had a search for lower electronic states. rev-vdW-DF2's also tested for a magnet, and the other methods have spin only where it found one. Wavenumbers are with the slab held still, so by the reduced mass the stretch of a bond to one of its atoms is too low, by up to about half where that atom is much the lighter. Reactants and products are each at their lowest found, and apart, from runs that aren't among those timed here. Atoms count as bonded within 1.22 times the sum of their covalent radii plus 0.1 Å, and hollows of different stacking aren't told apart.", "search": "The learned potential PET-MAD began 32 scans, and refined the lowest, which it also tried at 24 other places. Another learned potential climbed from 32 copies of the lowest tops. DFT tried 1 of the lowest paths, and a lower one may exist. Moves between sites and conformers are taken to be faster than the step. One calculator jumped between all these structures, which is the likely cause of any warning on its trajectory's energy.", "known_errors": ["Against 15 barriers of small molecules on Ru, Rh, Ir and NiAl, derived from measurements (three are those of functionals that match molecular beams, one of them RPBE), the mean absolute error was 0.41 eV (46% of the mean size) in rev-vdW-DF2, 0.50 (55%) in r²SCAN+rVV10, 0.35 (39%) in optB88-vdW and 0.16 (18%) in RPBE. On average rev-vdW-DF2 put the 7 from the gas 0.56 eV (77%) too low, the 5 splittings on the surface 0.29 eV (31%) too low and the 3 recombinations 0.28 eV (22%) too high. In rev-vdW-DF2, 29 differences between them of over 0.2 eV (0.87 on average) were 58% off, and 86% had the right sign. So rev-vdW-DF2 missed our pass mark (0.2 eV and 25%, with differences under 50% off and 85% right in sign). RPBE met it. Trends between faces are barely tested. No measured case had a halogen, a precursor or a large ligand, or was on Mo or a silicide.", "In all 26 whole reactions that were checked against tabulated enthalpies (of metal halides, carbonyls and RuO₄), all four methods put the way from the gaseous precursor to the film too far uphill, by a mean 1.6 to 1.9 eV a molecule (47% to 57% of the mean size). Their spread doesn't show this error, and how it's shared among the steps is unknown.", "A random 162 steps were searched again on PET-MAD alone, about three times as hard and from another seed. In rev-vdW-DF2 its top was over 0.1 eV lower (about 14% of a typical barrier) in 24, and that much higher in 11. Only 10 of the lower ones were converged saddles that lead to the products, and those were at most 0.5 eV lower.", "As a test of the program alone, VASP made r²SCAN+rVV10 single points on the same structures for 1099 steps of smaller fragments without spin. Its barriers differed from our DFT code's by a mean 0.004 eV (0.6% of their mean size), and by at most 0.03."], "outcome": "The top is a saddle that was converged on DFT's forces, with a negative curvature along its mode. DFT relaxations from its two sides gave the structures before and after it. Those could stop at 0.05 eV/Å, so either may be a shelf and no true minimum.", "top_above_the_reactants_eV": {"rev-vdW-DF2": 0.68, "r²SCAN+rVV10": 0.74, "optB88-vdW": 0.59, "RPBE": 0.72, "range": "0.15 eV, 22% of their mean size (0.15 eV without RPBE)"}, "reaction_energy_eV": {"rev-vdW-DF2": 0.59, "r²SCAN+rVV10": 0.71, "optB88-vdW": 0.45, "RPBE": 0.68, "range": "0.26 eV, 43% of their mean size (0.26 eV without RPBE)", "signs": "agree"}, "rates": {"about": "By transition-state theory, at kT/h over the highest in free energy of the top and the two sides, with no tunnelling, diffusion or count of equivalent paths. Where two fragments meet, a constant is per site, and is to be multiplied by both coverages. The adsorbate's atoms vibrate harmonically on a rigid slab, with imaginary modes and those under 50 cm⁻¹ raised to that, which understates the entropy of what is loosely bound.", "°C": [200, 300, 400], "forward": {"rev-vdW-DF2_zero_point_change_to_the_top_eV": -0.04, "rev-vdW-DF2_prefactor_over_the_top_at_300_°C_per_s": "6.0e+12", "log10_rate_constant_per_s": {"rev-vdW-DF2": [6.0, 7.2, 8.0], "r²SCAN+rVV10": [5.3, 6.6, 7.6], "optB88-vdW": [6.8, 7.9, 8.7], "RPBE": [5.5, 6.8, 7.7], "range": [1.5, 1.3, 1.1], "range_without_RPBE": [1.5, 1.3, 1.1]}}, "backward": {"rev-vdW-DF2_zero_point_change_to_the_top_eV": -0.02, "rev-vdW-DF2_prefactor_over_the_top_at_300_°C_per_s": "4.4e+12", "log10_rate_constant_per_s": {"rev-vdW-DF2": [11.9, 12.0, 12.1], "r²SCAN+rVV10": [12.5, 12.6, 12.6], "optB88-vdW": [11.3, 11.6, 11.8], "RPBE": [12.4, 12.5, 12.5], "range": [1.2, 1.0, 0.8], "range_without_RPBE": [1.2, 1.0, 0.8]}}}, "in_rev-vdW-DF2": {"apart": {"Rh(cyclo[CCHCHCHCH])*": "Rh to 2 Al and 2 Rh; C to 1 Rh", "Rh*": "Rh to 2 Al and 2 Rh", "cyclo[CCHCHCHCH]*": "C to 1 Al; C to 1 Rh (×2)"}, "along_the_path": {"before": {"eV_against_the_top_on_the_structures_mesh": -0.51, "parting_Rh1–C2_Å": 1.98, "bonded": "Rh to 2 Al and 2 Rh; C to 1 Rh (×3); C to 1 Al"}, "top": {"eV_against_the_top_on_the_structures_mesh": 0.0, "parting_Rh1–C2_Å": 2.71, "bonded": "Rh to 2 Al and 2 Rh; C to 1 Al and 1 Rh; C to 1 Rh; C to 1 Al"}, "after": {"eV_against_the_top_on_the_structures_mesh": -0.01, "parting_Rh1–C2_Å": 3.03, "bonded": "Rh to 2 Al and 2 Rh; C to 1 Al and 1 Rh; C to 1 Rh; C to 1 Al"}}, "at_the_top": {"bonds_to_the_slab_Å": {"Rh1–Al(s)": [2.34, 2.34], "Rh1–Rh(s)": [2.62, 2.95], "C2–Rh(s)": [2.12], "C2–Al(s)": [2.32], "C3–Rh(s)": [2.26], "C9–Al(s)": [2.33]}, "own_bonds_Å": {"C2–C3": 1.48, "C3–C5": 1.44, "C5–C7": 1.38, "C2–C9": 1.44, "C7–C9": 1.43}, "bader_charge_e": -1.64, "bader_charges_e": {"Rh1": -0.89, "C2": -0.38, "C3": -0.14, "C5": -0.06, "C7": -0.05, "C9": -0.26}, "work_function_eV": {"clean": 5.05, "with_it": 4.58}, "d_band_centre_of_the_bonded_atoms_when_clean_eV": -1.61, "largest_move_of_a_slab_atom_Å": 0.16, "wavenumbers_cm-1": "42 80 94 130 136 185 190 216 304 568 588 668 720 755 803 805 873 979 1004 1038 1086 1118 1232 1277 1354 1439 2994 3083 3113 3131", "structure_Å": "Rh1 0.00 0.00 1.67; C2 -2.65 0.59 1.70; C3 -2.97 -0.81 2.04; H4 -2.20 -1.57 2.17; C5 -4.12 -0.80 2.92; H6 -4.53 -1.69 3.40; C7 -4.54 0.50 3.10; H8 -5.39 0.83 3.69; C9 -3.67 1.36 2.35; H10 -3.70 2.45 2.39; Al(s) 1.09 1.23 0.00; Al(s) -0.64 -1.39 -0.10; Rh(s) -1.61 1.13 -0.07; Rh(s) 1.94 -1.28 -0.15; Al(s) -4.19 1.22 0.08; Rh(s) -3.28 -1.28 -0.15"}}, "doubts": ["Some of these results are doubtful; see the notes after them."], "notes_on_the_results": {"doubts": ["On a rigid slab the saddle has no imaginary mode, so its lowest one is left out of the rates."]}, "run_times": ["a search for a fragment's poses with the learned potential PET-MAD (74 atoms): 378 s on 16 vCPUs (AMD EPYC).", "a search for a step's saddles with the learned potential PET-MAD (74 atoms): 727 s on 16 vCPUs (AMD EPYC).", "rev-vdW-DF2 search for a saddle and its ends in our DFT code, with the learned potential PET-MAD choosing the steps (74 atoms): 417 s on 16 vCPUs (AMD EPYC).", "rev-vdW-DF2 relaxation of a slab in our DFT code (64 atoms): 21 s on 16 vCPUs (AMD EPYC).", "rev-vdW-DF2 single point on a slab in our DFT code, with a search for lower electronic states, 3 runs (64 to 74 atoms): 12 to 246 s each on 16 vCPUs (AMD EPYC).", "r²SCAN+rVV10 single point on a slab in our DFT code, with a search for lower electronic states, 2 runs (64 to 74 atoms): 72 to 145 s each on 16 vCPUs (AMD EPYC, Intel Xeon).", "optB88-vdW single point on a slab in our DFT code, with a search for lower electronic states, 2 runs (64 to 74 atoms): 21 to 39 s each on 16 vCPUs (AMD EPYC).", "RPBE single point on a slab in our DFT code, with a search for lower electronic states, 2 runs (64 to 74 atoms): 18 to 43 s each on 16 vCPUs (AMD EPYC, Intel Xeon).", "searches for saddles and their ends with a learned potential, and not DFT (74 atoms): 31 s on one shared H100.", "rev-vdW-DF2 force constants of an adsorbate by finite differences in our DFT code, 2 runs (74 atoms): 291 to 403 s each on 16 vCPUs (AMD EPYC)."]}